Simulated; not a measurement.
{"formula": "NbPtSe5", "space_group": "Cmcm", "property": "band gap", "method": {"name": "HSE06, without phonons or spin–orbit coupling, but for the values that name the coupling", "program": "dft", "known_error": "In our tests HSE06 closed several narrow gaps, of up to 0.3 eV, and an optical one of 0.75 eV. A zero can also be false where the real crystal has a lower symmetry."}, "notes": ["The calculation keeps the crystal's symmetry, so it could miss a gap that needs orbitals or charges to order, or atoms to pair."], "structure": {"cell": {"a": 3.514, "b": 12.647, "c": 14.281}, "sites": [["Pt", "4a", 0, 0, 0], ["Nb", "4c", 0, 0.4955, 0.25], ["Se", "4c", 0, 0.8415, 0.25], ["Se", "8f", 0, 0.104, 0.1479], ["Se", "8f", 0, 0.3917, 0.0808]], "relaxed_in": "r²SCAN+rVV10", "starting_structure": "a guess, made by putting other elements into a structure that a learned potential had relaxed, and scaling its cell"}, "values": {"band_gap_eV": 0.0, "band_gap_with_spin_orbit_eV": 0.0}, "ground_state": {"method": "r²SCAN+rVV10", "program": "dft", "energy_above_hull_meV_per_atom": 31, "band_gap_eV": 0.0, "band_gap_with_spin_orbit_eV": 0.0, "magnetic_order": "none"}, "notes_on_the_results": {"notes": ["When HSE06 is made self-consistent with spin–orbit coupling, there is still no gap."]}, "run_times": {"this_property": ["HSE06 single point with band energies (14 atoms, 54 k-points, bands at 12 k-points): 62 s on 16 vCPUs (Intel Xeon).", "HSE06 single point (14 atoms, 54 k-points): 65 s on 16 vCPUs (Intel Xeon).", "r²SCAN+SOC single point with band energies (14 atoms, 96 k-points, with a search for the band edges over many further k-points): 1.7 min on 16 vCPUs (Intel Xeon).", "HSE06+SOC single point with band energies (14 atoms, 54 k-points, bands at 4 k-points): 17 min on 16 vCPUs (Intel Xeon).", "r²SCAN single point (14 atoms, 40 k-points): 13 s on 4 vCPUs (Intel Xeon).", "r²SCAN single point (14 atoms, 324 k-points): 6 s on 16 vCPUs (AMD EPYC).", "r²SCAN single point with band energies (14 atoms, 160 k-points, bands at 152 k-points): 12 s on 16 vCPUs (AMD EPYC).", "Together these used 5.7 vCPU-hours."]}}